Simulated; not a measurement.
{"material": "amorphous Hf₆₀Ta₄₀ oxide", "family": "amorphous high-κ oxides", "design": {"base": "Hf", "second": "Ta", "second_percent": 40, "third": null, "third_percent": 0, "fourth": null, "fourth_percent": 0, "nitrogen": 0}, "nominal_atomic_percent": {"Hf": 18.75, "O": 68.75, "Ta": 12.5}, "method": "One cell of this glass, which learned potentials quenched from the melt and DFT then relaxed. One cell's values scatter about the glass's. Springs kept the hot anions from pairing. So fast a quench leaves more disorder than a real glass has, and the composition may really crystallise or unmix. VASP then calculated the cells in r²SCAN+rVV10 at one k-point, without spin. A cell counts as relaxed if no force is over 0.15 eV/Å. A learned potential proposes how the ions follow a strain or a field, and directions in which it slides are pinned. That can leave one cell's modulus a fifth too high. The moduli are Voigt's averages, an upper bound. Neighbours are counted within 1.32 times the cation's usual distance to its three nearest anions, and their means are over the cations. The mean bond length averages each kind of bond's median. The formation energy is from the elements' crystals and molecules, whose runs had their own cutoff and k-meshes, with no correction. The electrons' responses are plain r²SCAN's. The spectrum is of independent electrons on a finer mesh, with the empty bands raised by HSE06's shift. Tauc's line is fitted where α is 30,000 to 200,000 per cm, and no gap is given where it ends well below the cells' lowest transitions. The index is at 633 nm, from ε∞ in a finite field, with that spectrum's dispersion.", "check_against_measurements": {"summary": "Against measurements on dense films and bulk glasses of oxides and oxynitrides, this method's mean error, and its root-mean-square error in a change, were: density 1% low and 5% (45 cases); Young's modulus 18% low and 21% (29 cases); index 1% high and 3% (34 cases); dielectric constant κ 3% low and 37% (76 cases); Tauc gap 13% low and 23% (31 cases, and 1 with no value). Over amorphous materials of all sorts, they were 1% high and 2% for 50 bond lengths, and 1% high and 13% for 53 coordination numbers. No formation energy or thermal conductivity was compared.", "properties": {"density": {"bar": "met", "least_change_taken_as_resolved": "12%"}, "Young's modulus": {"bar": "missed, with an error in a change of 21% (23% among films), against a bar of 11% and 64% for predicting no change", "least_change_taken_as_resolved": "26%"}, "refractive index": {"bar": "missed, with an error in a change of 4.1% among films, against a bar of 3.5% and 19% for predicting no change", "least_change_taken_as_resolved": "7%"}, "dielectric constant κ": {"bar": "missed, with an error in a change of 37% (45% among films), against a bar of 15% and 90% for predicting no change", "least_change_taken_as_resolved": "57%"}, "Tauc gap": {"bar": "missed, with an error in a change of 23%, against a bar of 9% and 39% for predicting no change", "least_change_taken_as_resolved": "26%"}, "mean bond length": {"bar": "missed, with an error in a change of 2.7% among films, against a bar of 2% and 22% for predicting no change", "least_change_taken_as_resolved": "4%"}, "mean coordination number": {"bar": "missed, with an error in a change of 13% (15% among films), against a bar of 10% and 69% for predicting no change", "least_change_taken_as_resolved": "17%"}}}, "atoms_in_the_cell": {"Hf": 18, "O": 66, "Ta": 12}, "density_g_per_cm3": 8.766, "youngs_modulus_gpa": 112.549, "mean_coordination": 6.0, "mean_bond_length_angstrom": 2.057, "formation_energy_ev_per_atom": -3.412, "static_dielectric_constant": 20.335, "refractive_index": 2.112, "tauc_gap_ev": 4.866, "bulk_modulus_gpa": 98.807, "shear_modulus_gpa": 42.953, "electronic_dielectric_constant": 4.309, "hse06_gap_between_levels_at_gamma_ev": 4.81, "failures": [], "structure_from_the_learned_potential": {"cubic_cell_side_angstrom": 10.781, "positions_angstrom": {"Hf": [[7.04, 8.215, 9.965], [7.074, 3.115, 10.479], [8.441, 0.463, 7.951], [3.844, 8.183, 5.93], [6.02, 7.966, 2.75], [7.735, 2.502, 5.364], [9.005, 3.797, 2.651], [8.088, 5.756, 4.816], [9.225, 6.89, 7.833], [0.481, 7.789, 10.173], [0.775, 9.902, 7.707], [8.537, 9.317, 5.173], [5.374, 4.549, 3.081], [2.08, 1.517, 5.483], [10.166, 1.869, 10.406], [2.735, 7.316, 2.32], [5.792, 0.283, 10.474], [10.594, 1.075, 3.189]], "O": [[2.605, 6.341, 5.881], [4.51, 4.703, 4.865], [5.576, 1.885, 9.059], [2.585, 7.593, 0.187], [9.204, 10.304, 3.434], [1.962, 5.343, 2.059], [8.246, 7.387, 6.028], [9.14, 7.82, 9.766], [5.006, 7.074, 9.48], [6.618, 9.133, 4.482], [10.547, 5.919, 6.268], [7.237, 6.968, 8.376], [6.525, 7.091, 0.796], [4.498, 6.224, 1.95], [0.257, 7.893, 8.052], [6.426, 6.323, 3.755], [9.179, 4.995, 8.222], [4.096, 10.549, 9.079], [3.855, 3.349, 2.433], [10.589, 8.468, 1.16], [0.759, 5.815, 10.023], [7.009, 10.077, 8.872], [2.169, 3.467, 4.617], [5.354, 7.038, 6.458], [4.089, 7.946, 3.826], [0.691, 0.329, 4.747], [1.786, 8.849, 6.036], [7.211, 3.925, 3.744], [2.769, 2.506, 9.288], [8.072, 8.194, 2.638], [0.097, 3.152, 2.927], [3.434, 4.89, 10.374], [10.204, 8.318, 4.778], [10.113, 0.526, 1.237], [0.029, 3.187, 9.029], [8.314, 1.681, 9.663], [9.213, 5.635, 3.199], [10.356, 0.384, 8.924], [6.479, 1.717, 0.859], [7.522, 0.331, 5.908], [2.548, 9.375, 2.108], [1.557, 4.477, 7.62], [1.213, 3.185, 0.492], [1.358, 7.08, 3.673], [2.262, 0.482, 7.298], [4.016, 0.726, 0.7], [9.56, 9.848, 6.925], [8.84, 1.991, 3.766], [6.179, 4.399, 1.134], [5.167, 9.127, 0.031], [7.67, 9.819, 0.53], [1.846, 1.394, 2.512], [3.656, 2.488, 6.6], [3.379, 8.173, 7.945], [6.19, 4.738, 9.46], [4.697, 10.025, 6.173], [3.619, 0.631, 4.294], [5.896, 1.877, 4.768], [6.914, 4.685, 6.366], [0.489, 2.426, 6.383], [8.704, 2.349, 7.162], [8.911, 3.368, 0.677], [1.638, 9.421, 9.536], [5.243, 10.254, 2.81], [4.248, 4.798, 7.606], [9.2, 4.051, 5.405]], "Ta": [[3.573, 8.712, 9.66], [10.327, 3.883, 7.056], [0.816, 7.314, 5.397], [5.922, 5.682, 7.584], [9.086, 9.44, 1.708], [3.381, 0.197, 2.33], [3.816, 1.513, 8.255], [5.095, 5.692, 0.05], [1.981, 3.554, 2.323], [3.124, 4.503, 6.048], [5.539, 0.036, 4.706], [1.687, 4.246, 9.599]]}}, "structure_relaxed_by_dft": {"cubic_cell_side_angstrom": 10.685, "positions_angstrom": {"Hf": [[6.982, 8.145, 9.868], [7.013, 3.069, 10.336], [8.349, 0.45, 7.885], [3.842, 8.165, 5.874], [5.946, 7.935, 2.681], [7.643, 2.538, 5.321], [8.9, 3.758, 2.554], [8.033, 5.73, 4.68], [9.154, 6.855, 7.743], [0.487, 7.707, 10.09], [0.77, 9.814, 7.611], [8.429, 9.214, 5.123], [5.32, 4.51, 3.051], [2.049, 1.492, 5.392], [10.113, 1.824, 10.323], [2.671, 7.251, 2.293], [5.745, 0.27, 10.453], [10.446, 1.052, 3.197]], "O": [[2.608, 6.328, 5.855], [4.443, 4.69, 4.808], [5.583, 1.877, 8.983], [2.541, 7.5, 0.18], [9.072, 10.217, 3.412], [1.954, 5.279, 2.009], [8.148, 7.305, 5.953], [9.081, 7.824, 9.66], [4.989, 7.057, 9.393], [6.494, 9.038, 4.476], [10.454, 5.849, 6.225], [7.188, 6.921, 8.283], [6.538, 6.995, 0.789], [4.451, 6.192, 1.911], [0.317, 7.801, 7.933], [6.34, 6.282, 3.69], [9.06, 4.966, 8.18], [4.102, 10.435, 9.015], [3.839, 3.255, 2.405], [10.525, 8.298, 1.21], [0.705, 5.736, 9.955], [6.913, 9.975, 8.825], [2.138, 3.475, 4.519], [5.338, 7.0, 6.382], [4.035, 7.906, 3.773], [0.547, 0.334, 4.836], [1.805, 8.826, 5.928], [7.157, 3.925, 3.686], [2.771, 2.46, 9.173], [8.014, 8.091, 2.736], [0.06, 3.106, 2.893], [3.411, 4.834, 10.269], [10.116, 8.252, 4.737], [10.046, 0.454, 1.235], [0.029, 3.139, 8.93], [8.243, 1.598, 9.595], [9.16, 5.596, 3.081], [10.279, 0.384, 8.807], [6.443, 1.717, 0.898], [7.424, 0.354, 5.857], [2.484, 9.306, 2.07], [1.567, 4.482, 7.585], [1.197, 3.07, 0.499], [1.316, 6.948, 3.648], [2.266, 0.476, 7.212], [3.93, 0.772, 0.668], [9.414, 9.678, 6.903], [8.7, 1.98, 3.702], [6.137, 4.348, 1.103], [5.092, 9.023, 0.155], [7.574, 9.703, 0.587], [1.814, 1.361, 2.646], [3.616, 2.491, 6.501], [3.323, 8.101, 7.866], [6.169, 4.719, 9.34], [4.683, 10.018, 6.211], [3.59, 0.567, 4.29], [5.809, 1.936, 4.704], [6.857, 4.58, 6.252], [0.552, 2.476, 6.323], [8.662, 2.339, 7.099], [8.866, 3.335, 0.591], [1.617, 9.363, 9.463], [5.222, 10.208, 2.758], [4.231, 4.767, 7.545], [9.134, 4.027, 5.312]], "Ta": [[3.54, 8.636, 9.587], [10.209, 3.865, 6.999], [0.826, 7.256, 5.375], [5.914, 5.62, 7.478], [9.022, 9.304, 1.719], [3.363, 0.199, 2.31], [3.823, 1.471, 8.138], [5.071, 5.649, 0.045], [1.964, 3.502, 2.356], [3.072, 4.471, 6.021], [5.508, 0.077, 4.696], [1.673, 4.181, 9.542]]}}, "run_times": ["melt and quench on the learned potential PET-MAD-S 1.6, 5 runs (96 to 99 atoms): 3,881 to 7,581 s each on 4 vCPUs (AMD EPYC, Intel Xeon).", "r²SCAN+rVV10 relaxation in VASP, 6 runs (96 to 99 atoms): 281 to 752 s each on 16 vCPUs (AMD EPYC, Intel Xeon).", "r²SCAN response to a field in VASP, 4 runs (96 to 99 atoms): 1,259 to 1,933 s each on 16 vCPUs (AMD EPYC, Intel Xeon).", "r²SCAN+rVV10 force constants in VASP, 4 runs (96 to 99 atoms): 476 to 726 s each on 16 vCPUs (AMD EPYC, Intel Xeon).", "r²SCAN+rVV10 elastic constants in VASP, 6 runs (96 to 99 atoms): 714 to 1,382 s each on 16 vCPUs (AMD EPYC, Intel Xeon).", "HSE06 levels in VASP, 4 runs (96 to 99 atoms): 204 to 373 s each on 16 vCPUs (AMD EPYC).", "r²SCAN optical spectrum in VASP, 4 runs (96 to 99 atoms): 518 to 882 s each on 16 vCPUs (AMD EPYC, Intel Xeon).", "melt and quench on the learned potential PET-MAD-S 1.6 (with VASP's single points, to correct its pressure) (96 atoms): 6,171 s on 4 vCPUs (AMD EPYC)."]}